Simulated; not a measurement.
{"formula": "AgBi2Se3Cl", "space_group": "P2_1/m", "property": "point defect", "of": {"defect": "Bi vacancy", "site": ["Bi", "2e", 0.1912, 0.25, 0.9329]}, "method": {"name": "r²SCAN+rVV10 supercell at one k-point, searched from several starting structures in PBEsol, corrected for its size, and set against HSE06's band edges", "program": "VASP 6.6.1, with our DFT code for the band edges and the permittivity, and pydefect 0.10.1 for the correction"}, "notes": ["Charges from +3 to −3 were calculated, in a supercell of 56 atoms whose images lie 11.5 Å apart. There, at one mean-value k-point, away from Γ, VASP relaxed 47 defect structures with PBEsol, and then, with r²SCAN+rVV10, the best at each charge that the defect held. A relaxation stops, often at its first step in the second functional, once it is predicted to gain under 4 meV more in the first or 8 meV in the second, and that gain is counted. One that runs out of steps may have up to 50 meV left. The size correction (after Kumagai and Oba) uses a static permittivity of 21 to 115 by axis. Of two sites it is on the one that is lowest at a charge of −3, by 0.09 eV in PBEsol. Its other charges were started only there, and on another site its levels may differ.", "Only the nearest neighbours are listed, so longer bonds may be left out.", "The remaining notes are on the crystal's structure and ground state.", "r²SCAN+rVV10 puts Cu's and Ag's filled d levels too high, so such a compound's gap is typically 0.6 to 1.1 eV too narrow, and can close.", "With spin–orbit coupling a gap in r²SCAN+rVV10 is usually too narrow, so it needn't be nearer the real one than the gap without."], "caution": "Some of these results are doubtful; see the notes after them.", "values": {"host_band_gap_eV": 1.1, "stable_charges": [1, -3], "transition_levels": [{"charges": "+1/-3", "above_valence_band_eV": 0.42, "below_conduction_band_eV": 0.68}], "formation_energy_with_fermi_level_at_valence_band_top_eV": {"+1": 1.18, "-1": 2.19, "-3": 2.86}, "formation_energy_with_fermi_level_in_mid_gap_eV": 1.21, "growth_for_these_energies": {"favours_the_defect": "most", "chemical_potentials_from_elements_at_0_K_eV": {"Bi": -1.08}, "in_equilibrium_with": ["solid BiSeCl from the Materials Project", "solid AgSe₂ (structure by analogy)"]}, "opposite_growth": {"chemical_potentials_from_elements_at_0_K_eV": {"Bi": -0.34}, "in_equilibrium_with": ["elemental Ag", "solid BiSeCl from the Materials Project", "solid Bi₂Se₃ from the Materials Project"], "adds_to_formation_energy_eV": 0.74}}, "structure": {"cell": {"a": 8.025, "b": 4.105, "c": 11.145, "beta": 104.13}, "sites": [["Ag", "2e", 0.0488, 0.25, 0.4136], ["Bi", "2e", 0.1912, 0.25, 0.9329], ["Bi", "2e", 0.5334, 0.25, 0.3425], ["Se", "2e", 0.0458, 0.25, 0.151], ["Se", "2e", 0.2024, 0.25, 0.6649], ["Se", "2e", 0.69, 0.25, 0.5884], ["Cl", "2e", 0.5948, 0.25, 0.9021]], "relaxed_in": "r²SCAN+rVV10", "starting_structure": "a measured one from the Crystallography Open Database"}, "ground_state": {"method": "r²SCAN+rVV10", "program": "our DFT code", "energy_above_hull_meV_per_atom": 0, "magnetic_order": "none"}, "notes_on_the_results": {"notes": ["Aligned by the mean electrostatic potential, HSE06's valence-band top lies 0.28 eV below r²SCAN+rVV10's, and its conduction-band bottom 0.13 eV above r²SCAN+rVV10's, whose gap is 0.69 eV with the supercell's settings. These values leave out spin–orbit coupling, which narrows the ground state's gap by 0.23 eV. Unless it is said below, a deep level stays put while those edges move, so its depth changes by that edge's shift.", "The level (+1/−3) takes more than one electron at once (negative U), and there the charge 0 lies 0.59 eV higher by a hydrogen-like estimate, −1 lies 0.17 eV higher and −2 lies 0.40 eV higher by a hydrogen-like estimate.", "At a charge of −3, its 4 nearest Se (at first 2.80 to 3.01 Å away) move by up to 0.1 Å outwards and 0.1 Å inwards, and its 3 nearest Cl (at first 3.00 to 3.34 Å away) move about 0.1 Å outwards. At a charge of +1, one Se atom nearby moves 2.5 Å, into the empty site, and then has 2 Se at 2.36 to 2.48 Å.", "At a charge of −1 it or the atoms near it can rearrange, but the best such structure that was found misses being stable by 0.17 eV where it comes nearest: its 4 nearest Se (at first 2.80 to 3.01 Å away) move by up to 0.8 Å inwards, and its 3 nearest Cl (at first 3.00 to 3.34 Å away) move by up to 0.3 Å outwards, and two Se have formed a bond of 2.43 Å.", "At a charge of +1 at least one starting structure didn't settle, or rearranged the whole cell, and is left out. At a charge of −1 or above, the vacancy's holes can bond the anions around it in many ways. So further starting structures brought those anions together, or moved one towards the empty site. The most promising new structures, if any, were also relaxed in r²SCAN+rVV10, and count where it finds them clearly lower. A still lower one isn't ruled out.", "Cl₂ is taken as no richer than at 1000 K and 1 bar, and all else is at 0 K. With the Fermi level less than 0.15 eV below the conduction-band bottom its energy is below zero, so it would form until it had pushed the Fermi level back."], "on_the_method": {"known_error": "This sort of defect wasn't checked systematically, but donors' levels deeper than 0.1 eV were 0.4 eV from measured ones on average, and anion vacancies' 0.6 eV; formation energies were 0.5 eV off for Schottky and Frenkel pairs, nearly all in halides, and a like calculation of neutral oxygen vacancies was 0.8 eV off."}}, "run_times": {"this_property": ["Our DFT code, r²SCAN single point (14 atoms, 30 k-points): 15 s on 4 vCPUs (AMD EPYC).", "Our DFT code, r²SCAN single point (14 atoms, 120 k-points): 10 s on 16 vCPUs (AMD EPYC).", "Our DFT code, r²SCAN single point with band energies, 2 runs (14 atoms, 70 k-points): 16 s (bands at 79 k-points) and 20 s (bands at 134 k-points) on 16 vCPUs (AMD EPYC).", "Our DFT code, r²SCAN single point with band energies, 3 runs (14 atoms, 70 k-points): from 20 s (bands at 5 k-points) to 22 s (bands at 10 k-points) on 4 vCPUs (AMD EPYC), summing to 63 s.", "Our DFT code, HSE06 single point with band energies (14 atoms, 48 k-points, bands at 6 k-points): 5.1 min on 16 vCPUs (AMD EPYC).", "Our DFT code, HSE06 single point (14 atoms, 48 k-points): 3.6 min on 16 vCPUs (AMD EPYC).", "Our DFT code, r²SCAN single point with band energies (14 atoms, 70 k-points, bands at 4 k-points): 19 s on 4 vCPUs (AMD EPYC).", "Our DFT code, r²SCAN DFPT Γ-point phonons, permittivity and Born charges with their ground state (14 atoms, 70 k-points, 270-point k-mesh for the density and further k-points of its own for the field's response): 5.3 min on 16 vCPUs (AMD EPYC).", "Our DFT code, r²SCAN DFPT Γ-point phonons with their ground state (14 atoms, 240 k-points): 2.6 min on 16 vCPUs (AMD EPYC).", "pydefect, finite-size charge corrections, 48 runs: 2 to 4 s each on 4 vCPUs, summing to 1.8 min.", "Its runs, timed or not, include those on the perfect crystal, and any on an element, but not those behind its hull of competing phases."]}}